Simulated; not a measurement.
{"subject": "A step of wet etching: the In–P bond of In(OH)₂(H₂O)–PH₂, attacked in water by HBr, with 3 further water molecules", "context": "The cluster is a free molecule that stands for one site of InP, with no lattice to hold it. A metal starts with at most four neighbours here, fewer than it has in many solids, and so may react far more easily than its film. Its levels include its uptake of water, which is taken to be fast, so they aren't like for like with a nonmetal's. It can take up only the case's own few waters, which it shares with any second metal, so it may still have too few. The etchant is met in hydrobromic acid. Clusters and etchants are crossed systematically, so this needn't be a workable etch, and one step's rate isn't a film's etch rate.", "cluster_smiles": "[OH][In:1]([OH])(<-[OH2])[PH2:2]", "etchant_smiles": "[BrH:3]", "numbered_atoms": "1 is the centre, 2 leaves it, and 3 or an atom like it attacks. Protons on N, O, S and halogens are free to move, so the names are of the starting forms.", "total_charge": 0, "method": {"search": "A learned potential (OrbMol-v2), with a correction for the solvent that we fitted to DFT, searched at random for the complexes, intermediates and saddles, with protons passing directly or by way of the other molecules. It kept only paths on which the named etchant breaks the named bond, though a water may bind the centre too, and which leave the cluster's other bonds whole. So an attack by another of the molecules, on another bond or on a capping group may be faster. Most of that search ran on a quicker network that we taught to copy the potential, which then refined the lowest. A second search tried more of the waters on each metal, and other ways of sharing them and their protons, at the minima and saddles of the likelier paths, and a third did so again at those that then seemed to decide the barrier. DFT converged those that seemed clearly lower, and ωB97M-V chose among them. B3LYP-D4 binds each of a metal's ligands about 10 kJ/mol more weakly than ωB97M-V. That, and its liking for H₃O⁺, were then allowed for in choosing those forms, the paths and the side wells. All structures are closed shells, so no path by way of radicals, or of the solid's own electrons and holes, was searched.", "structures_and_vibrations": "B3LYP-D4 in PySCF, in a C-PCM continuum of water with SMD's radii (but at least 2 Å for metals), then converged the lowest candidates, followed each saddle downhill to both its ends by relaxations in short steps, and gave the vibrations, by differences of its forces. Its basis is def2-SVP on H to F, and def2-TZVP on heavier atoms without the main groups' f functions, with diffuse functions on N, chalcogens and halogens. Every structure, vibration and energy here is from DFT or beyond. ", "energies": "Final energies are single points by PySCF, in the def2-TZVPD basis with density fitting, in SMD's continuum of water at 25 °C, with SMD18's radii for Br and I and at least 2 Å for each metal. Elements past Kr have def2's scalar-relativistic core potentials, and there is no other relativity, no spin–orbit coupling and no counterpoise correction. The second continuum is C-PCM, with 1.2 times the van der Waals radii (1.32 Å for H, and at least 2.4 Å for metals) and no surface tensions. The values in a vacuum are on the same structures. There most ions with two or more negative charges don't bind their last electrons, which only the basis holds in. CCSD(T) is a composite estimate of its basis limit in a vacuum, with ωB97M-V's solvation energy added: Hartree–Fock in quadruple zeta, MP2's correlation extrapolated from triple and quadruple zeta (both by PySCF), and Psi4's DLPNO-CCSD(T) less its local MP2 in triple zeta, with its normal cut-offs, but for a tight one on pairs and looser ones on triples. The bases are jun-cc-pV(n+d)Z for H, B to F and Al to Cl, cc-pwCVnZ for the d block, and aug-cc-pwCVnZ less its highest diffuse shell for the heavier p block, with core potentials from Cu on. The d block's outer cores and the heavier p block's d shells are correlated, and other cores are frozen. On 14 small reactions of ours, the local approximation was 0.014 eV (0.6% of their mean size) from canonical CCSD(T) on average, and at most 0.04 eV (3%), and bound every complex a little too weakly.", "charges_and_bond_orders": "Charges, Wiberg's bond orders (both in intrinsic atomic orbitals) and frontier levels are ωB97M-V's in SMD. Atoms are numbered by their lines in that point's own structure, and angles are in degrees.", "free_energies": "A free energy adds to each method's energy the zero-point and thermal terms of a rigid rotor and harmonic oscillator, with Grimme's free-rotor entropy for soft modes, at 1 mol/L. Each state is the lowest arrangement that was found for it, with no symmetry number or entropy of conformers, so values are for one bond. Changes of conformer and of hydrogen bonds, the moves of protons away from an intermediate's centre or within the reactants' and products' complexes, and a metal's uptake of water are all taken to be fast.", "barriers_and_rates": "The barrier is the largest rise in free energy along the path, from the separate reactants, their complex, or any intermediate that is reached before that rise's top. B3LYP-D4, with estimated thermal terms, judges which minima off the path are so reached. But where such a minimum seemed deep enough to raise the barrier, and its way in lay within about 30 kJ/mol of that top, ωB97M-V at 25 °C settles it for all methods. Every method's barrier is along the path that is lowest by ωB97M-V, which needn't be its own lowest. Rates are Eyring's, with no tunnelling or recrossing. The continuum is that of pure water at 25 °C at every temperature, which is a rough stand-in for a hot or concentrated bath, and its own entropy is counted in the energy. Bringing molecules together costs a gas's entropy here, so a barrier from the separate reactants probably grows too fast with temperature, by roughly 15 kJ/mol in 100 K, and these rates give no reliable activation energy."}, "known_errors": "These calculations missed their check against measurements, in every method. On 31 measured rates of molecules in water, ωB97M-V's barriers are 13 kJ/mol (17%) off on average, which is over a hundredfold in rate. It orders 49 of 53 clearly different pairs of molecules' rates rightly, but its differences are about as far off as the measured ones are large. Against 19 etch rates of Si, Ge and their compounds, each taken as one site's barrier, it's 27 kJ/mol (30%) off, and orders only 16 of 21 clear pairs rightly, so it doesn't predict selectivities. Its 22 activation energies are 30 kJ/mol (51%) too low on average. No molecule tested an oxidation, fluoride's attack on Si, or any bond of Si or Ge but Si–O, and nothing tested HfO₂, ZrO₂, a low-k film or any III–V compound but AlN. For metals, ωB97M-V's barriers are 15 kJ/mol (29%) too low on average for eight exchanges on dissolved Al and Ga. Against nine etch rates of metals' oxides they are 44 (54%) too low, and order only 8 of 14 clear pairs rightly. In our own tests, three new searches in place of the one, with an earlier and less thorough way of following them up, moved 102 barriers by 4 kJ/mol (6%) on average, 13 of them by over 10, and by at most 26. Converging and vibrating the structures again in a triple-zeta basis on every atom moved 21 smaller cases' barriers by 1.2 kJ/mol (1.4%) on average, and by at most 4. The forces leave out the grid's response. Adding it, on a finer grid, moved 34 structures' free energies by 0.3 kJ/mol on average (0.4% of a typical barrier), and by at most 3.", "separate_reactants": {"about": "The zero of every level is the cluster alone at 1 mol/L, and the etchant together with its waters at 1 mol/L, each in the continuum. That leaves out the coming together of Br⁻ and H₃O⁺ from a dilute bath, whose free energy is +25 kJ/mol by ωB97M-V at 1 mol/L, from three waters round each. Its metal has taken up no more water there, so the other levels include any that it then binds.", "cluster": {"centre": "In2", "centre's_charge": 1.38, "centre's_neighbours": [{"atoms": "In2–P5", "group": "PH₂, which leaves", "length_ang": 2.504, "bond_order": 0.9, "charge": -0.27}, {"atoms": "In2–O1", "group": "OH", "length_ang": 2.073, "bond_order": 0.56, "charge": -1.01, "hydrogen_bonds_accepted": 0, "angle_from_the_leaving_atom": 126}, {"atoms": "In2–O3", "group": "OH", "length_ang": 2.071, "bond_order": 0.56, "charge": -1.01, "hydrogen_bonds_accepted": 0, "angle_from_the_leaving_atom": 129}, {"atoms": "In2–O4", "group": "OH₂", "length_ang": 2.327, "bond_order": 0.24, "charge": -0.73, "hydrogen_bonds_accepted": 0, "angle_from_the_leaving_atom": 102}], "highest_filled_eV": -9.118, "lowest_empty_eV": 0.24}, "etchant_with_its_waters": {"molecules": "Br⁻ + H₃O⁺ + 2 H₂O", "highest_filled_eV": -9.061}}, "mechanism": "binding first: the metal takes a new group, beside its waters or in place of one, and the bond breaks afterwards", "lowest_path_found": [{"point": "the reactants' complex", "molecules": "InH₉PO₄⁺ + Br⁻ + 2 H₂O", "free_energy_at_25_C_kJ_per_mol": {"ωB97M-V": -56.1, "PBE0-D3(BJ)": -51.1, "r²SCAN-D4": -54.8, "LC-ωPBE-D3(BJ)": -49.1, "CCSD(T)": -51.4, "ωB97M-V in C-PCM": -69.0}, "energy_without_thermal_terms_by_ωB97M-V_kJ_per_mol": -128.9, "centre": "In2", "centre's_charge": 1.35, "centre's_neighbours": [{"atoms": "In2–P5", "group": "PH₂, which leaves", "length_ang": 2.494, "bond_order": 0.95, "charge": -0.23}, {"atoms": "In2–O1", "group": "OH₂", "length_ang": 2.379, "bond_order": 0.23, "charge": -0.73, "hydrogen_bonds_accepted": 0, "angle_from_the_leaving_atom": 98}, {"atoms": "In2–O3", "group": "OH₂", "length_ang": 2.355, "bond_order": 0.24, "charge": -0.74, "hydrogen_bonds_accepted": 0, "angle_from_the_leaving_atom": 99}, {"atoms": "In2–O4", "group": "OH₂", "length_ang": 2.257, "bond_order": 0.3, "charge": -0.74, "hydrogen_bonds_accepted": 0, "angle_from_the_leaving_atom": 115}, {"atoms": "In2–O7", "group": "OH", "length_ang": 2.074, "bond_order": 0.54, "charge": -0.94, "hydrogen_bonds_accepted": 1, "angle_from_the_leaving_atom": 142}]}, {"point": "saddle 1", "what": "Between the two ends of its descents, In2–Br6 forms.", "unstable_mode_per_cm": "52i", "that_mode_mostly_changes": ["In2–Br6"], "free_energy_at_25_C_kJ_per_mol": {"ωB97M-V": -36.9, "PBE0-D3(BJ)": -35.7, "r²SCAN-D4": -35.8, "LC-ωPBE-D3(BJ)": -31.1, "CCSD(T)": -33.8, "ωB97M-V in C-PCM": -55.3}, "energy_without_thermal_terms_by_ωB97M-V_kJ_per_mol": -108.7, "centre": "In2", "centre's_charge": 1.28, "centre's_neighbours": [{"atoms": "In2–P5", "group": "PH₂, which leaves", "length_ang": 2.494, "bond_order": 0.96, "charge": -0.21}, {"atoms": "In2–O1", "group": "OH₂", "length_ang": 2.223, "bond_order": 0.33, "charge": -0.75, "hydrogen_bonds_accepted": 0, "angle_from_the_leaving_atom": 120}, {"atoms": "In2–O3", "group": "OH", "length_ang": 2.108, "bond_order": 0.49, "charge": -0.95, "hydrogen_bonds_accepted": 1, "angle_from_the_leaving_atom": 120}, {"atoms": "In2–O4", "group": "OH₂", "length_ang": 2.213, "bond_order": 0.32, "charge": -0.74, "hydrogen_bonds_accepted": 0, "angle_from_the_leaving_atom": 131}, {"atoms": "In2–Br6", "group": "Br", "length_ang": 3.279, "bond_order": 0.26, "charge": -0.71, "hydrogen_bonds_accepted": 2, "angle_from_the_leaving_atom": 82}]}, {"point": "intermediate 1", "what": "an intermediate with the bond whole, and a new group other than water on the metal", "molecules": "InH₇PO₃Br + 3 H₂O", "free_energy_at_25_C_kJ_per_mol": {"ωB97M-V": -73.2, "PBE0-D3(BJ)": -71.9, "r²SCAN-D4": -72.7, "LC-ωPBE-D3(BJ)": -71.9, "CCSD(T)": -72.4, "ωB97M-V in C-PCM": -93.3}, "energy_without_thermal_terms_by_ωB97M-V_kJ_per_mol": -137.1, "centre": "In2", "centre's_charge": 1.15, "centre's_neighbours": [{"atoms": "In2–P5", "group": "PH₂, which leaves", "length_ang": 2.508, "bond_order": 0.9, "charge": -0.27}, {"atoms": "In2–O1", "group": "OH₂", "length_ang": 2.384, "bond_order": 0.23, "charge": -0.75, "hydrogen_bonds_accepted": 0, "angle_from_the_leaving_atom": 93}, {"atoms": "In2–O3", "group": "OH₂", "length_ang": 2.406, "bond_order": 0.22, "charge": -0.75, "hydrogen_bonds_accepted": 0, "angle_from_the_leaving_atom": 92}, {"atoms": "In2–Br6", "group": "Br", "length_ang": 2.598, "bond_order": 0.73, "charge": -0.5, "hydrogen_bonds_accepted": 0, "angle_from_the_leaving_atom": 129}, {"atoms": "In2–O8", "group": "OH", "length_ang": 2.114, "bond_order": 0.46, "charge": -0.89, "hydrogen_bonds_accepted": 2, "angle_from_the_leaving_atom": 125}]}, {"point": "saddle 2", "what": "Between the two ends of its descents, H11 moves from O1 to O3, H19 moves from O3 to O8 and H20 moves from O8 to P5.", "unstable_mode_per_cm": "1128i", "that_mode_mostly_changes": ["O8–H20", "P5–H20"], "free_energy_at_25_C_kJ_per_mol": {"ωB97M-V": 22.4, "PBE0-D3(BJ)": 4.7, "r²SCAN-D4": 4.1, "LC-ωPBE-D3(BJ)": 6.4, "CCSD(T)": 21.3, "ωB97M-V in C-PCM": 9.7}, "energy_without_thermal_terms_by_ωB97M-V_kJ_per_mol": -37.1, "centre": "In2", "centre's_charge": 1.24, "centre's_neighbours": [{"atoms": "In2–P5", "group": "PH₃, which leaves", "length_ang": 2.537, "bond_order": 0.72, "charge": -0.02}, {"atoms": "In2–O1", "group": "OH", "length_ang": 2.1, "bond_order": 0.48, "charge": -0.91, "hydrogen_bonds_accepted": 2, "angle_from_the_leaving_atom": 102}, {"atoms": "In2–O4", "group": "OH", "length_ang": 2.085, "bond_order": 0.52, "charge": -0.95, "hydrogen_bonds_accepted": 1, "angle_from_the_leaving_atom": 114}, {"atoms": "In2–Br6", "group": "Br", "length_ang": 2.573, "bond_order": 0.79, "charge": -0.47, "hydrogen_bonds_accepted": 0, "angle_from_the_leaving_atom": 119}], "other_changing_bonds": [{"atoms": "P5–H20", "length_ang": 1.627, "bond_order": 0.62}, {"atoms": "O8–H20", "length_ang": 1.335, "bond_order": 0.32}]}, {"point": "intermediate 2", "what": "an intermediate with the bond whole, and a new group other than water on the metal", "molecules": "InH₇PO₃Br + 3 H₂O", "free_energy_at_25_C_kJ_per_mol": {"ωB97M-V": -32.4, "PBE0-D3(BJ)": -30.5, "r²SCAN-D4": -35.5, "LC-ωPBE-D3(BJ)": -42.2, "CCSD(T)": -37.8, "ωB97M-V in C-PCM": -51.9}, "energy_without_thermal_terms_by_ωB97M-V_kJ_per_mol": -93.3, "centre": "In2", "centre's_charge": 1.31, "centre's_neighbours": [{"atoms": "In2–P5", "group": "PH₃, which leaves", "length_ang": 2.767, "bond_order": 0.45, "charge": 0.2}, {"atoms": "In2–O1", "group": "OH", "length_ang": 2.077, "bond_order": 0.53, "charge": -0.94, "hydrogen_bonds_accepted": 1, "angle_from_the_leaving_atom": 94}, {"atoms": "In2–O3", "group": "OH", "length_ang": 2.079, "bond_order": 0.53, "charge": -0.94, "hydrogen_bonds_accepted": 1, "angle_from_the_leaving_atom": 93}, {"atoms": "In2–O4", "group": "OH₂", "length_ang": 2.284, "bond_order": 0.27, "charge": -0.75, "hydrogen_bonds_accepted": 0, "angle_from_the_leaving_atom": 179}, {"atoms": "In2–Br6", "group": "Br", "length_ang": 2.59, "bond_order": 0.73, "charge": -0.5, "hydrogen_bonds_accepted": 0, "angle_from_the_leaving_atom": 90}]}, {"point": "saddle 3", "what": "Between the two ends of its descents, In2–P5 breaks.", "unstable_mode_per_cm": "53i", "that_mode_mostly_changes": ["In2–P5"], "free_energy_at_25_C_kJ_per_mol": {"ωB97M-V": -36.9, "PBE0-D3(BJ)": -20.2, "r²SCAN-D4": -33.1, "LC-ωPBE-D3(BJ)": -36.7, "CCSD(T)": -36.0, "ωB97M-V in C-PCM": -53.1}, "energy_without_thermal_terms_by_ωB97M-V_kJ_per_mol": -94.5, "note": "By ωB97M-V, with the thermal terms, it lies under a neighbouring minimum, and so is no barrier from that side.", "centre": "In2", "centre's_charge": 1.37, "centre's_neighbours": [{"atoms": "In2–P5", "group": "PH₃, which leaves", "length_ang": 3.634, "bond_order": 0.11, "charge": 0.07}, {"atoms": "In2–O1", "group": "OH", "length_ang": 2.074, "bond_order": 0.52, "charge": -0.93, "hydrogen_bonds_accepted": 1, "angle_from_the_leaving_atom": 68}, {"atoms": "In2–O4", "group": "OH₂", "length_ang": 2.31, "bond_order": 0.26, "charge": -0.74, "hydrogen_bonds_accepted": 0, "angle_from_the_leaving_atom": 83}, {"atoms": "In2–Br6", "group": "Br", "length_ang": 2.577, "bond_order": 0.75, "charge": -0.49, "hydrogen_bonds_accepted": 0, "angle_from_the_leaving_atom": 176}, {"atoms": "In2–O8", "group": "OH₂", "length_ang": 2.316, "bond_order": 0.26, "charge": -0.74, "hydrogen_bonds_accepted": 0, "angle_from_the_leaving_atom": 83}, {"atoms": "In2–O9", "group": "OH", "length_ang": 2.074, "bond_order": 0.53, "charge": -0.94, "hydrogen_bonds_accepted": 1, "angle_from_the_leaving_atom": 76}]}, {"point": "the products' complex", "molecules": "InH₆O₄Br + H₃P + 2 H₂O", "free_energy_at_25_C_kJ_per_mol": {"ωB97M-V": -40.2, "PBE0-D3(BJ)": -26.5, "r²SCAN-D4": -36.2, "LC-ωPBE-D3(BJ)": -41.0, "CCSD(T)": -44.1, "ωB97M-V in C-PCM": -55.1}, "energy_without_thermal_terms_by_ωB97M-V_kJ_per_mol": -94.5, "centre": "In2", "centre's_charge": 1.41, "centre's_neighbours": [{"atoms": "In2–P5", "group": "PH₃, which leaves", "length_ang": 4.177, "bond_order": 0.03, "charge": 0.06}, {"atoms": "In2–O1", "group": "OH", "length_ang": 2.072, "bond_order": 0.54, "charge": -0.94, "hydrogen_bonds_accepted": 1}, {"atoms": "In2–O3", "group": "OH₂", "length_ang": 2.355, "bond_order": 0.24, "charge": -0.72, "hydrogen_bonds_accepted": 0}, {"atoms": "In2–O4", "group": "OH₂", "length_ang": 2.283, "bond_order": 0.28, "charge": -0.76, "hydrogen_bonds_accepted": 0}, {"atoms": "In2–Br6", "group": "Br", "length_ang": 2.56, "bond_order": 0.78, "charge": -0.48, "hydrogen_bonds_accepted": 0}, {"atoms": "In2–O8", "group": "OH", "length_ang": 2.074, "bond_order": 0.53, "charge": -0.95, "hydrogen_bonds_accepted": 1}]}], "barrier": {"at_25_C_kJ_per_mol": {"ωB97M-V": 95.6, "PBE0-D3(BJ)": 76.6, "r²SCAN-D4": 76.7, "LC-ωPBE-D3(BJ)": 78.3, "CCSD(T)": 93.7, "ωB97M-V in C-PCM": 103.0}, "range_over_the_methods_kJ_per_mol": 26.4, "that_range_as_percent_of_ωB97M-V's_barrier": 28, "by_ωB97M-V_it_runs": "from intermediate 1 to saddle 2", "its_parts_by_ωB97M-V_kJ_per_mol": {"energy_in_a_vacuum": 112.6, "the_continuum": -12.6, "zero_point_energy": -10.1, "thermal_enthalpy": -5.0, "minus_T_times_entropy": 10.8}, "the_same_rise_by_the_structures'_B3LYP-D4_kJ_per_mol": 78.6}, "rates": [{"celsius": 25, "barrier_by_ωB97M-V_kJ_per_mol": 95.6, "log10_of_the_rate_per_second_with_1_mol_per_L_of_etchant_with_its_parts_together": {"ωB97M-V": -4.0, "PBE0-D3(BJ)": -0.6, "r²SCAN-D4": -0.6, "LC-ωPBE-D3(BJ)": -0.9, "CCSD(T)": -3.6, "ωB97M-V in C-PCM": -5.2}}, {"celsius": 80, "barrier_by_ωB97M-V_kJ_per_mol": 97.2, "log10_of_the_rate_per_second_with_1_mol_per_L_of_etchant_with_its_parts_together": {"ωB97M-V": -1.5, "PBE0-D3(BJ)": 1.3, "r²SCAN-D4": 1.3, "LC-ωPBE-D3(BJ)": 1.0, "CCSD(T)": -1.2, "ωB97M-V in C-PCM": -2.6}}], "net_reaction": {"about": "That bond's reaction with the neutral reagent, between separate molecules in the continuum with no explicit water, each at 1 mol/L but for water, which is pure. Against eight measured equilibria, ωB97M-V's net reactions are 28 kJ/mol (109%) too favourable for the four in which HF replaces a borate's OH, and 6 (47%) off on average for the rest.", "smiles": "Br + [OH][In]([OH])(<-[OH2])[PH2] >> P + [OH][In]([OH])(<-[OH2])[Br]", "free_energy_at_25_C_kJ_per_mol": {"ωB97M-V": -80.4, "PBE0-D3(BJ)": -75.4, "r²SCAN-D4": -78.4, "LC-ωPBE-D3(BJ)": -80.6, "CCSD(T)": -80.4, "ωB97M-V in C-PCM": -78.9}, "energy_without_thermal_terms_by_ωB97M-V_kJ_per_mol": -81.3}, "other_saddles_or_held_points": {"about": "These are the structures' own B3LYP-D4 energies, with no thermal terms, above the reactants' complex. None is on the paths above.", "list": [{"between": ["the products' complex", "intermediate 1"], "is_a_saddle": true, "energy_kJ_per_mol": 146.4, "changing_bonds_ang": ["In–P 3.50", "In–O 2.23", "O–H 1.03"]}]}, "starts_in_the_search": 10305, "series": ["In(OH)₂(H₂O) bound to an element of group V, in which what changes is the group that leaves", "M(OH)₂(H₂O)–PH₂, in which what changes is the element M", "In(OH)₂(H₂O)–PH₂ with each etchant"], "structures_ang": {"the separate cluster": ["O -0.096 2.036 -0.997", "In -0.152 0.070 -0.342", "O -2.199 -0.235 -0.430", "O -0.206 0.541 1.936", "P 1.709 -1.598 -0.503", "H 0.818 2.290 -1.194", "H -2.398 -1.174 -0.298", "H -0.864 1.218 2.169", "H 0.638 0.872 2.288", "H 0.824 -2.685 -0.745", "H 1.926 -1.335 -1.884"], "the reactants' complex": ["O 0.180 -2.328 -1.117", "In 1.022 -0.664 0.359", "O 1.245 1.406 1.461", "O 0.428 0.704 -1.336", "P 3.420 -1.350 0.353", "Br -2.148 -0.738 -2.827", "O -0.737 -0.891 1.434", "O -0.790 2.606 0.152", "O -2.618 0.639 0.295", "H 0.848 -2.640 -1.749", "H 1.151 1.312 2.422", "H 0.037 1.541 -0.973", "H -0.293 0.311 -1.887", "H 3.102 -2.736 0.409", "H 3.538 -1.216 1.765", "H -1.024 -1.817 1.399", "H -0.566 -1.990 -1.673", "H -2.646 0.297 -0.622", "H -1.108 3.507 -0.005", "H -1.588 2.013 0.224", "H -1.958 0.039 0.748", "H 0.505 1.996 1.168"], "saddle 1": ["O -0.943 1.092 -0.404", "In 1.232 0.642 -0.319", "O 1.051 -0.681 -1.951", "O 1.079 -1.120 1.011", "P 2.879 2.514 -0.385", "Br 1.070 1.517 2.837", "O -1.155 -2.423 0.551", "O -1.512 -1.139 -1.817", "O -2.071 1.243 2.003", "H -1.378 0.364 -0.919", "H 1.419 -0.277 -2.751", "H 1.020 -0.745 1.915", "H 0.230 -1.652 0.859", "H 3.785 1.819 0.461", "H 3.491 2.054 -1.586", "H -1.428 1.159 0.469", "H -1.029 -3.378 0.447", "H -1.400 -2.089 -0.348", "H -2.005 -1.304 -2.634", "H -0.537 -1.043 -2.058", "H -1.217 1.392 2.471", "H -2.581 2.056 2.146"], "intermediate 1": ["O -0.425 2.323 -0.779", "In -0.903 -0.010 -0.684", "O -1.314 -2.333 -0.208", "O 2.319 0.221 1.206", "P 0.671 -0.565 -2.556", "Br -3.451 0.485 -0.803", "O -1.506 -2.039 2.466", "O -0.357 0.070 1.357", "O 2.246 2.314 -0.542", "H -0.787 2.824 -0.030", "H -1.474 -2.418 0.769", "H 2.627 -0.603 0.799", "H 1.330 0.111 1.301", "H -0.251 -1.434 -3.203", "H 0.304 0.571 -3.330", "H 0.569 2.398 -0.699", "H -1.043 -1.194 2.191", "H -0.610 0.927 1.732", "H -2.100 -2.697 -0.645", "H -0.856 -2.535 2.986", "H 2.652 2.055 -1.383", "H 2.359 1.529 0.055"], "saddle 2": ["O 1.597 -0.774 0.373", "In 0.527 -0.997 -1.420", "O -0.470 -0.216 2.093", "O -0.700 -2.633 -1.017", "P -0.729 1.204 -1.546", "Br 2.167 -1.592 -3.312", "O -2.467 -1.544 0.684", "O -0.235 2.268 1.149", "O 2.375 1.760 0.747", "H 2.210 -1.507 0.532", "H 0.317 -0.499 1.560", "H -3.000 -0.914 0.176", "H -1.093 -2.979 -1.833", "H -0.260 1.955 -2.640", "H -2.059 0.937 -1.919", "H -1.229 -0.660 1.644", "H 0.762 2.247 1.076", "H -1.873 -1.982 0.009", "H -0.433 1.395 1.608", "H -0.558 1.930 -0.101", "H 2.965 1.814 1.513", "H 2.185 0.786 0.624"], "intermediate 2": ["O -1.024 0.487 -1.447", "In 0.696 -0.587 -0.998", "O 1.283 -1.164 0.911", "O 1.601 1.456 -0.527", "P -0.465 -3.036 -1.559", "Br 2.384 -0.920 -2.935", "O 0.296 2.518 1.489", "O -2.104 2.273 0.184", "O 0.426 0.232 2.999", "H -1.694 -0.084 -1.853", "H 1.196 -2.122 1.029", "H 1.138 1.897 0.259", "H 2.540 1.407 -0.287", "H -1.571 -3.475 -0.803", "H 0.382 -4.158 -1.460", "H -0.960 -3.197 -2.868", "H 0.292 1.750 2.113", "H -0.609 2.519 1.088", "H -1.731 1.603 -0.462", "H -2.340 3.044 -0.353", "H -0.450 -0.099 3.250", "H 0.714 -0.344 2.230"], "saddle 3": ["O -0.854 0.519 -1.715", "In 0.980 0.586 -0.747", "O 0.741 1.511 2.835", "O 0.281 2.474 0.385", "P -1.571 -1.051 1.257", "Br 2.667 1.760 -2.301", "O -1.140 -1.989 -2.482", "O 1.327 -1.565 -1.534", "O 1.978 0.071 0.996", "H -1.523 1.014 -1.218", "H 1.385 2.002 3.366", "H -0.650 2.691 0.208", "H 0.345 2.282 1.363", "H -1.947 -1.562 2.528", "H -2.556 -1.774 0.536", "H -2.346 0.133 1.369", "H -1.674 -2.497 -1.853", "H -1.218 -1.035 -2.186", "H 0.478 -1.890 -1.950", "H 2.019 -1.661 -2.208", "H 1.277 0.875 2.276", "H 2.001 -0.895 1.076"], "the products' complex": ["O -0.273 1.756 -0.984", "In 0.391 -0.195 -1.201", "O -1.782 -0.718 -1.943", "O 2.376 0.487 -0.301", "P -3.133 -0.081 1.039", "Br 1.403 -0.920 -3.438", "O 1.355 2.708 0.885", "O 0.244 -1.623 0.296", "O 2.688 -1.663 1.330", "H 2.665 -0.214 0.340", "H -1.901 -1.654 -2.176", "H 2.192 1.307 0.230", "H -1.239 1.776 -0.909", "H -4.354 0.447 1.528", "H -2.291 0.812 1.747", "H 1.765 -1.833 0.986", "H 0.641 2.493 0.219", "H 1.729 3.555 0.600", "H -0.294 -2.374 0.004", "H -3.044 -1.140 1.978", "H 3.241 -2.358 0.943", "H -2.378 -0.568 -1.173"]}, "run_times": ["search by a learned potential (OrbMol-v2) plus a model of solvation, 7 runs (11 to 22 atoms): 74 to 1,178 s each on 16 vCPUs (AMD EPYC, Intel Xeon).", "convergence of saddles, with the descents to their ends, by B3LYP-D4 in C-PCM water, in PySCF, 7 runs (22 atoms): 380 to 1,087 s each on 8 vCPUs (AMD EPYC, Intel Xeon).", "relaxation of the lowest candidates by B3LYP-D4 in C-PCM water, in PySCF, 5 runs (22 atoms): 172 to 681 s each on 8 vCPUs (AMD EPYC, Intel Xeon).", "vibrations by B3LYP-D4 in C-PCM water, in PySCF, 9 runs (22 atoms): 497 to 687 s each on 16 vCPUs (AMD EPYC, Intel Xeon).", "def2-TZVPD single points in PySCF, in four functionals in SMD water, and in ωB97M-V also in C-PCM and a vacuum, 14 runs (2 to 22 atoms): 16 to 848 s each on 4 vCPUs (AMD EPYC, Intel Xeon).", "relaxation of the lowest candidates by B3LYP-D4 in C-PCM water, in PySCF, 5 runs (2 to 11 atoms): 14 to 217 s each on 4 vCPUs (AMD EPYC).", "vibrations by B3LYP-D4 in C-PCM water, in PySCF, 5 runs (2 to 11 atoms): 7 to 268 s each on 4 vCPUs (AMD EPYC, Intel Xeon).", "search by a learned potential (OrbMol-v2) plus a model of solvation, 3 runs (2 to 9 atoms): 14 to 212 s each on 4 vCPUs (AMD EPYC)."]}